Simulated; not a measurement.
{"formula": "Cs2Na2P2Se6", "space_group": "C2/m", "property": "spin–orbit splittings at the band edges", "method": {"name": "r²SCAN with spin–orbit coupling", "program": "dft", "known_error": "In our tests on 11 semiconductors with no atom heavier than tellurium, r²SCAN's split-off energies were typically 5% under the measured ones (in Carrier and Wei, arXiv:cond-mat/0403409), while its gaps are usually too narrow, and its spin splittings have had only one test against measurement (Sakano et al., arXiv:1205.3005)."}, "notes": ["The bands, and so the gap, were made self-consistent with spin–orbit coupling, with no atom moved.", "The crystal has an inversion, which with time reversal keeps every level twofold, so no band's spins are split.", "Coordinates of k are in the reciprocal axes of the conventional cell.", "The remaining notes are on the crystal's structure and ground state.", "The gap in r²SCAN+rVV10 is typically 20 to 30% too narrow, by our tests."], "structure": {"cell": {"a": 12.949, "b": 7.648, "c": 8.045, "beta": 98.67}, "sites": [["Cs", "4i", 0.1584, 0, 0.3628], ["Na", "4g", 0, 0.2933, 0], ["P", "4i", 0.4816, 0, 0.3559], ["Se", "4i", 0.3683, 0, 0.7404], ["Se", "8j", 0.1062, 0.2601, 0.7158]], "relaxed_in": "r²SCAN+rVV10", "starting_structure": "a calculated one from the Alexandria database"}, "values": {"r²SCAN_gap_without_the_coupling_eV": 1.77, "r²SCAN_gap_with_the_coupling_eV": 1.76, "valence_top_at": "Γ", "conduction_bottom_at": "zone-boundary point k = (0, 0, 0.5)", "valence_spin_splitting_meV": 0, "valence_spin_splitting_coefficient_α_eV_Å": 0, "conduction_spin_splitting_meV": 0, "conduction_spin_splitting_coefficient_α_eV_Å": 0}, "ground_state": {"method": "r²SCAN+rVV10", "program": "dft", "energy_above_hull_meV_per_atom": 50, "magnetic_order": "none"}, "notes_on_the_results": {"notes": ["Without the coupling, neither edge is a threefold level that lies clear of the other bands, so no split-off energy is given."]}, "run_times": {"this_property": ["r²SCAN single point, 2 runs (12 atoms): 17 s (24 k-points) and 29 s (100 k-points) on 4 vCPUs (Intel Xeon).", "r²SCAN single point with band energies (12 atoms, 24 k-points, bands at 47 k-points): 8 s on 16 vCPUs (Intel Xeon).", "r²SCAN single point with band energies (12 atoms, 24 k-points, bands at 10 k-points): 22 s on 4 vCPUs (Intel Xeon).", "r²SCAN+SOC single point with band energies (12 atoms, 24 k-points, with a search for the band edges over many further k-points): 18 s on 16 vCPUs (Intel Xeon).", "Together these used 11 vCPU-minutes."]}}